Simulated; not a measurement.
{"formula": "Mg2Ga2SeS4", "space_group": "P-3m1", "property": "point defect", "of": {"defect": "F on S's site", "site": ["S", "2d", "1/3", "2/3", 0.8084]}, "method": {"name": "r²SCAN+rVV10 supercell at one k-point, searched from several starting structures in PBEsol, corrected for its size, and set against HSE06's band edges", "program": "VASP 6.6.1, with our DFT code for the band edges and the permittivity, and pydefect 0.10.1 for the correction", "known_error": "Twenty donors' levels were 0.15 eV from measured ones on average, but the seven deeper than 0.1 eV were 0.4 off and the worst 1.4, and localised holes were up to 0.8 eV too deep; formation energies were 0.5 eV off for Schottky and Frenkel pairs, nearly all in halides, and a like calculation of neutral oxygen vacancies was 0.8 eV off."}, "notes": ["Charges from +1 to −1 were calculated, in a supercell of 63 atoms whose images lie 9.9 Å apart. There, at one mean-value k-point, away from Γ, VASP relaxed twelve defect structures with PBEsol, and then, with r²SCAN+rVV10, the best at each charge that the defect held. A relaxation stops, often at its first step in the second functional, once it is predicted to gain under 4 meV more in the first or 8 meV in the second, and that gain is counted. One that runs out of steps may have up to 50 meV left. The size correction (after Kumagai and Oba) uses a static permittivity of 7.3 to 10.8 by axis. Of two sites it is on the one that is lowest at a charge of +1, by 1.65 eV in PBEsol. Its other charges were started only there, and on another site its levels may differ.", "F₂ is taken as no richer than at 1000 K and 1 bar, and all else is at 0 K."], "caution": "Some of these results are doubtful; see the notes after them.", "values": {"host_band_gap_eV": 1.34, "stable_charges": [1, 0, -1], "transition_levels": [{"charges": "+1/0", "above_valence_band_eV": null, "below_conduction_band_eV": null}, {"charges": "0/-1", "above_valence_band_eV": 0.81, "below_conduction_band_eV": 0.53, "kind": "hole localised at the defect"}], "formation_energy_with_fermi_level_at_valence_band_top_eV": {"+1": 0.87, "0": 1.28, "-1": 2.09}, "formation_energy_with_fermi_level_in_mid_gap_eV": 1.28, "growth_for_these_energies": {"favours_the_defect": "most", "chemical_potentials_from_elements_at_0_K_eV": {"F": -4.67, "S": -1.13}, "in_equilibrium_with": ["the phases into which the crystal would decompose, in its place", "solid MgGa₂S₄ from the Materials Project", "solid MgF₂ from the Materials Project", "solid GaS from the Materials Project"]}, "unpaired_electrons": {"+1": 0, "0": 1, "-1": 0}, "capture_of_a_carrier": {"charge_before": 0, "captures": "electron", "zero_phonon_line_eV": 0.53, "relaxation_energy_eV": 0.73, "mean_phonon_energy_meV": 32, "huang_rhys_factor": 22.6, "classical_barrier_to_nonradiative_capture_eV": 0.01, "emission_peak_if_radiative_eV": null, "emission_width_at_300_K_eV": null}}, "structure": {"cell": {"a": 3.734, "c": 15.343}, "sites": [["Mg", "2d", "1/3", "2/3", 0.1056], ["Ga", "2d", "1/3", "2/3", 0.6661], ["Se", "1a", 0, 0, 0], ["S", "2d", "1/3", "2/3", 0.3971], ["S", "2d", "1/3", "2/3", 0.8084]], "relaxed_in": "r²SCAN+rVV10", "starting_structure": "a calculated one, made by putting other elements into a structure from the Materials Project or the Crystallography Open Database and relaxing it with the learned potential PET-OMat"}, "ground_state": {"method": "r²SCAN+rVV10", "program": "our DFT code", "energy_above_hull_meV_per_atom": 42, "magnetic_order": "none"}, "notes_on_the_results": {"notes": ["Aligned by the mean electrostatic potential, HSE06's valence-band top lies 0.27 eV below r²SCAN+rVV10's, and its conduction-band bottom 0.19 eV above r²SCAN+rVV10's, whose gap is 0.88 eV with the supercell's settings. Unless it is said below, a deep level stays put while those edges move, so its depth changes by that edge's shift.", "The level (+1/0) isn't settled, since if the localised hole comes out too deep, it comes out too near the valence band. The crossing (+1/−1) doesn't depend on that, and lies 0.61 eV above the valence-band top. At the level (0/−1) the hole is localised on a single Ga (one with 3 S neighbours). Its energy is taken from the orbital that it empties, in the distorted cell with that orbital filled, since r²SCAN would spread it out, and moves with the valence-band top from r²SCAN to HSE06.", "At a charge of +1, it has 1 Ga at 1.88 Å and 2 Mg at 2.68 to 2.73 Å, where S had 1 Ga at 2.18 Å and 3 Mg at 2.53 Å (of which 1 Mg is now 2.74 Å away), and lies 0.3 Å off the site. At a charge of −1, it has 3 Mg at 2.07 Å, where S had 1 Ga at 2.18 Å and 3 Mg at 2.53 Å (of which 1 Ga is now 2.66 Å away), and lies 0.8 Å off the site. At a charge of 0 the defect has the localised hole. 48% of its orbital is on one Ga, with 38% in all on three S nearby. The Ga's 3 bonds to S, of 2.73 Å, shorten by 0.26 Å. The Ga moves 0.35 Å relative to those neighbours.", "These energies put the crystal 42 meV per atom above its competing phases of other formulas, so it is taken as level with them, which narrows the chemical potentials' range or fixes them.", "At a charge of 0 the defect can capture an electron from the conduction-band bottom, which frees 0.53 eV. The atoms then move, by 3.2 amu^½ Å in mass-weighted distance, and give 0.73 eV to phonons, which is more than that, so it gives off no light. Of that relaxation, 0.14 eV is the correction for the cell's size, mostly for the ions' polarisation beyond it. The motion and its forces are only those within the cell. By the forces that set off that motion, the phonons' mean energy is 32 meV, and so the Huang–Rhys factor is 23. The two states' parabolas cross 0.01 eV up, which is the classical barrier to capture without light. Any error in HSE06's gap passes into these energies. Stiff modes rule the phonons' mean energy, so the Huang–Rhys factor is a lower bound. In our tests in GaN, this method's emission peaks were 0.15 to 0.9 eV too low.", "These numbers aren't settled, and are only for information. Counted from the valence-band top, the runs put the level (+1/0) at 0.42 eV.", "The charge 0 is stable by only 0.20 eV, which is within this method's error, so it may not be stable at all. Only the nearest neighbours are listed, so longer bonds may be left out.", "The remaining notes are on the crystal's structure and ground state.", "At its size, the gap in r²SCAN+rVV10 is typically 20 to 40% too narrow, by our tests, and can be under half the real one."]}, "run_times": {"this_property": ["Our DFT code, r²SCAN single point (9 atoms, 72 k-points): 4 s on 4 vCPUs (Intel Xeon 6975P-C).", "Our DFT code, r²SCAN single point (9 atoms, 300 k-points): 3 s on 16 vCPUs (AMD EPYC).", "Our DFT code, r²SCAN single point with band energies, 3 runs (9 atoms, 144 k-points): from 10 s (bands at 4 k-points) to 38 s (bands at 95 k-points) on 4 vCPUs, summing to 61 s.", "Our DFT code, HSE06 single point (9 atoms, 98 k-points): 23 s on 16 vCPUs (Intel Xeon).", "Our DFT code, r²SCAN DFPT Γ-point phonons, permittivity and Born charges with their ground state (9 atoms, 144 k-points, 432-point k-mesh for the density and further k-points of its own for the field's response): 3.1 min on 4 vCPUs (Intel Xeon 6975P-C).", "pydefect, finite-size charge corrections, 15 runs: 2 to 3 s each on 4 vCPUs, summing to 32 s.", "Its runs, timed or not, include those on the perfect crystal, and any on an element, but not those behind its hull of competing phases."]}}